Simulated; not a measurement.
{"property": "core-level binding energies and their shifts (XPS)", "surface": "Si(100)-(2×1), with one OH and one H on each dimer, and every OH on the same side of the row", "species": "HfCl4 (hafnium tetrachloride), adsorbed whole. Its Hf is bonded to 2 O of the surface.", "structure_from": "r²SCAN+rVV10 in our DFT code relaxed it, after a search with a learned potential. It's the lowest structure found in which the adsorbate stays whole, and its reactions, which may lead lower, weren't searched for. In that functional it lies at -1.25 eV from the clean slab and the free adsorbate.", "series": ["Core levels after adsorption of compounds of Hf on Si(100)-(2×1), with one OH and one H on each dimer, and every OH on the same side of the row, changing the ligands", "Core levels after adsorption of the compounds MCl4 on Si(100)-(2×1), with one OH and one H on each dimer, and every OH on the same side of the row, changing the central atom M", "Core levels after adsorption of HfCl4 on the hydroxylated (100) faces of Si and Ge, changing the share of Ge", "Core levels after adsorption of HfCl4 on Si(100), changing how the surface is ended"], "slab": "The slab was cut from the bulk crystal, with 7 atomic layers and an H-capped back. The lowest 2 layers and their H are held. The best arrangements from annealing with the learned potential PET-MAD-S were at most 0.01 eV lower in DFT. Here its cell has 56 Si, 24 H, 4 O, Hf and 4 Cl in all, on 1.18 nm², which makes 0.85 of the added species per nm². The clean face is metastable, as a rearranged form of a slab of 84 atoms lies about 0.8 eV lower in r²SCAN+rVV10.", "definition": "A binding energy is the energy that takes one electron out of that atom's core shell, with the other electrons relaxed and the nuclei held, as in the main line of an X-ray photoelectron spectrum (XPS). It counts from the clean face's vacuum level, with the substrate's own lines held where they are on the clean face, as spectra are aligned in practice. A measured spectrum counts from the sample's Fermi level, and so lies several eV lower, so it's the distances between the lines here, the substrate's included, that compare with one. A shift is this line less the other, so that a positive one is a higher binding energy. Its initial-state part is the change in the depth of the shell's Kohn–Sham level without a hole, and its final-state part is the rest, which is negative where the hole is better screened. Satellites, multiplets and vibrations are left out.", "method": "Plane-wave PAW DFT in VASP 6.6.1, in r²SCAN, HSE06 and PBEsol, all on that one structure, with a cutoff of 450 eV, real-space projectors, Gaussian smearing of 0.05 eV, a shifted 2×2 mesh, and the Coulomb kernel cut off across the vacuum. The PAW files are Si_GW, H, O, Hf_sv_GW and Cl_GW. Each energy is the difference of two self-consistent total energies, with and without the hole (ΔSCF). The hole is spherical and has no spin, and the rest of the core is frozen. The runs have no spin. The electron leaves the slab. Our own classical correction turns the thin slab, with a hole in every cell, into a thick solid with one hole. It treats the hole as a charge in a layered dielectric (after Komsa and Pasquarello, Phys. Rev. Lett. 110, 095505, 2013), whose permittivity is the slab's own answer to a field in r²SCAN. With a hole the bands' fillings are held, with few or no empty bands, so VASP's warnings of too few bands and of their order are expected. The energy is minimised until a step gains under 3 meV, or for at most 16 steps (twice, if those still gain over 30), in PBEsol from the ground state's orbitals, and then in each other functional from the last one's. That aims at the state which grows out of the ground state, though where the hole pulls an empty level down, electrons can drift into it. HSE06 took one point of that mesh, plus r²SCAN's change from there to the whole mesh. Charges are Bader's, from critic2, and count the hole's own. They're only a rough guide to a shift, since a hole makes its atom's basin swell, and the border between two atoms of one element moves easily. So a species' gain of Bader electrons overstates what the hole draws from the slab, most of all where its atom is bonded to the surface. A bond here is a distance within about 0.4 Å of the sum of two covalent radii.", "scale": "The calculation gives only differences, so each functional is made to match one measured line of each element, which no shift depends on: Hf 4f7/2 at 14.2 eV from the Fermi level in hafnium (as given by the X-Ray Data Booklet), with HSE06 made to match r²SCAN on HfCl4 gas instead; Cl 2p3/2 at 207.39 eV in HCl gas (as given by Beach, 1985); O 1s at 539.9 eV in H2O gas (as given by Ozaki et al., 2016); Si 2p3/2 at 107.1 eV in SiH4 gas (our estimate from the 107.3 eV that Ozaki et al., 2016 give for Si 2p, which we take for the doublet's centre). ", "known_errors": "Our lab check was on bare and ended faces of Si, Ge, diamond and SiC, small organic molecules on Si and Ge, and bare III–V faces. r²SCAN missed 31 measured shifts between two lines of one element in one sample by 0.12 eV on average, or 25% of their mean size (HSE06 by 0.12 eV and PBEsol by 0.14 eV), and by 0.6 at most, and had the right sign in 24 of the 25 of 0.2 eV or more. It missed 6 distances between lines of unlike elements by 0.17 eV on average, or 0.06% (HSE06 by 0.16 eV and PBEsol by 0.24 eV), and by 0.3 at most. In a change of those from one species or surface to another it missed by 0.23 eV, or 25% of the changes' mean size. That met our own marks. It had no case like this one, with such a species on this sort of substrate, so these values' errors may be larger. A transition metal's own line in a compound is less sure: r²SCAN missed 6 measured shifts of Ti, Cr, Fe and Co between gases by 0.45 eV on average, or 18% (HSE06 by 0.30 eV). The scale of Hf is set in a metallic crystal, and carries over to other materials less well. On such scales r²SCAN's binding energies of gases were off from measurements by -0.1 to +0.1 eV for Sn, -1.2 to -0.3 eV for Ti, -1.1 to -0.3 eV for Cr, +0.3 to +0.4 eV for Fe and +0.2 to +0.9 eV for Co (at most 0.3%), and no other element was tested. A distance between such a line and another element's has that error too, and shifts between like compounds should be surer. On the molecules by which we chose the PAW files, r²SCAN's shifts differed on average from those of all-electron PySCF, whose whole core relaxes, by 0.04 eV for Hf (2%; 3 molecules; 0.25 eV in the final-state part alone), 0.09 eV for Cl (3%; 7 molecules; 0.03 eV in the final-state part alone), 0.03 eV for O (2%; 8 molecules; 0.05 eV in the final-state part alone) and 0.18 eV for Si (7%; 6 molecules; 0.11 eV in the final-state part alone). In tests on a few insulators and semiconductors, a line moved by 0.03 eV on average and 0.16 at most with the holes twice as far apart, at the same coverage (21 holes, in PBEsol); by 0.03 eV on average and 0.10 at most with a thicker slab (9 holes, in PBEsol); by 0.01 eV on average and 0.08 at most with a finer k-mesh (15 holes, in PBEsol); by 0.03 eV on average and 0.13 at most with a cutoff of 600 eV and exact projectors (9 holes, in r²SCAN). No shift of a surface species from a free molecule was checked against measurements, and such a one also has the error of the face's vacuum level. The lines are for this coverage, and include the field of the species in the other cells. In three PBEsol tests outside metals, a quarter of the coverage moved a line by 0.14 to 0.37 eV, or 14 to 27% of the species' change to the vacuum level. A line also depends on its structure: bonds 0.02 Å shorter moved one molecule's Hf 4f by 0.22 eV.", "substrate": {"about": "Its own lines are of a hole on one atom near the clean slab's middle, which is only 6 Å under its outermost atoms, moved by their initial-state shifts to the mean of that element's atoms there.", "binding_energy_eV": {"Si 2p3/2": {"r²SCAN": 103.57, "HSE06": 103.68, "PBEsol": 103.71}}, "standard_deviation_of_those_atoms'_levels_in_r²SCAN_eV": {"Si": 0.15}, "electronic_permittivity_in_the_slab's_middle_in_r²SCAN": 11.3, "change_of_the_vacuum_level_from_the_clean_face's_in_r²SCAN_eV": 1.25}, "lines": [{"line": "Hf 4f7/2", "atom": "Hf1", "which_is": "Hf in HfCl4, bonded to 4 Cl, and to 2 O of the surface", "atoms_like_it_with_itself": 1, "bond_lengths_ang": {"Cl": [2.33, 2.34, 2.37, 2.41], "surface O": [2.37, 2.38]}, "height_over_the_clean_face's_outermost_heavy_atom_ang": 1.6, "doubt": "Its energy was slow to settle, probably as electrons drifted into a level that the hole pulls down. So every functional's value may include some or all of that transfer, and a measured line may be split, or lie higher. ", "binding_energy_eV": {"r²SCAN": 21.74, "HSE06": 21.76, "PBEsol": 21.32}, "shifts": [{"from": "free HfCl4's Hf bonded to 4 Cl", "eV": {"r²SCAN": -2.53, "HSE06": -2.51, "PBEsol": -2.57}, "initial-state_part_in_r²SCAN_eV": -1.13, "final-state_part_in_r²SCAN_eV": -1.4}], "in_r²SCAN": {"bader_charge_without_and_with_the_hole_e": [2.43, 2.44], "species'_gain_of_bader_electrons_with_the_hole": 0.22, "correction_for_the_hole's_images_already_included_eV": 3.16}}, {"line": "Cl 2p3/2", "atom": "Cl2", "which_is": "Cl in HfCl4, bonded to Hf", "atoms_like_it_with_itself": 4, "bond_lengths_ang": {"Hf": [2.37]}, "height_over_the_clean_face's_outermost_heavy_atom_ang": 1.3, "binding_energy_eV": {"r²SCAN": 202.96, "HSE06": 202.97, "PBEsol": 202.98}, "shifts": [{"from": "free HfCl4's Cl bonded to Hf", "eV": {"r²SCAN": -3.17, "HSE06": -3.18, "PBEsol": -3.16}, "initial-state_part_in_r²SCAN_eV": -1.66, "final-state_part_in_r²SCAN_eV": -1.51}], "in_r²SCAN": {"bader_charge_without_and_with_the_hole_e": [-0.63, 0.06], "species'_gain_of_bader_electrons_with_the_hole": 0.12, "range_of_the_like_atoms'_initial-state_shifts_from_this_one_eV": [-0.05, 0.02], "correction_for_the_hole's_images_already_included_eV": 3.06}}, {"line": "O 1s", "atom": "O3", "which_is": "surface O bonded to H and Si, and to Hf of the species", "atoms_like_it_with_itself": 2, "bond_lengths_ang": {"H": [0.97], "Si": [1.71], "species Hf": [2.37]}, "height_over_the_clean_face's_outermost_heavy_atom_ang": 0.0, "binding_energy_eV": {"r²SCAN": 537.21, "HSE06": 537.19, "PBEsol": 537.13}, "in_r²SCAN": {"bader_charge_without_and_with_the_hole_e": [-1.48, -0.92], "range_of_the_like_atoms'_initial-state_shifts_from_this_one_eV": [0.0, 0.09], "correction_for_the_hole's_images_already_included_eV": 2.82}}], "agreement_of_the_functionals": {"shifts_whose_sign_they_agree_on": 2, "shifts_whose_sign_they_disagree_on": 0, "their_mean_span": "0.04 eV, or 1% of the shifts' mean size"}, "clean_face's_top_atoms'_binding_energies_in_r²SCAN_eV": ["O bonded to H and Si, 0.0 Å deep: 536.60"], "structure": {"about": "In Å, with z along the outward normal. The atoms with lines are numbered, and the rest of the species and the slab's nearest atoms follow.", "cell_ang": [[10.872, 0.0, 0.0], [0.0, 10.872, 0.0], [0.0, 0.0, 24.0]], "atoms": ["Hf1 0.00 0.00 0.00", "Cl2 1.62 -1.71 -0.31", "O3 1.35 1.13 -1.58", "Cl 1.13 1.51 1.40", "Cl -1.66 1.46 -0.96", "Cl -1.35 -0.99 1.62", "H 1.85 1.79 -1.09", "Si 1.89 0.76 -3.16", "O -1.16 -1.38 -1.56", "H -2.01 -0.92 -1.53", "H -4.36 1.42 -1.72", "H 1.22 -4.14 -1.75", "H 4.08 -1.25 -1.76", "H -1.46 4.26 -1.71", "Si 0.09 -0.13 -4.38", "Si 3.63 -0.92 -3.14", "Si 2.77 2.60 -4.36", "Si 0.88 -3.67 -3.12"]}, "run_times": ["the ground state of a slab in VASP, in PBEsol and then r²SCAN, with its answer to a field (89 atoms): 704 s on 16 vCPUs (AMD EPYC).", "the ground state of a slab in VASP, in PBEsol and then r²SCAN and then HSE06 (89 atoms): 964 s on 16 vCPUs (AMD EPYC).", "a core hole of a slab in VASP, in PBEsol and then r²SCAN, 3 runs (89 atoms): 236 to 422 s each on 16 vCPUs (AMD EPYC, Intel Xeon).", "a core hole of a slab in VASP, in PBEsol and then r²SCAN and then HSE06, 3 runs (89 atoms): 343 to 645 s each on 16 vCPUs (AMD EPYC, Intel Xeon)."]}